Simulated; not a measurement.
{"title": "HF splitting its H–F bond over AlF and O, with a second HF as the proton's relay, on fluorinated α-Al₂O₃(1-102), with 8.2 terminal F and 8.2 bridging F per nm², at site 2", "sort": "a cation's further halogenation", "process": "chemical etching, by neutral molecules or atoms in a vacuum, with no ions, light or solvent", "equation": "*AlF + *O + HF(g) + HF(g) → *AlF–F + *O–H + HF(g), where F171 is shared with Al144", "notation": "A star marks an atom that is bound to the rest of the solid, a dot a dangling bond, and (g) one molecule or atom in the gas. A cation is written with every halogen that touches it, shared ones included, and without its other anions, so that isn't its valence.", "surface": "fluorinated α-Al₂O₃(1-102), with 8.2 terminal F and 8.2 bridging F per nm².", "molecules": ["HF, hydrogen fluoride"], "series": [{"series": "A molecule parts over two of the surface's atoms (the etchant: HF; the surface: fluorinated α-Al₂O₃(1-102), with 8.2 terminal F and 8.2 bridging F per nm²; the site: 2; the cation's halogens: F; the atoms to which its halves are drawn: Al and O)", "what_changes": "the proton's relay", "here": "HF"}, {"series": "A molecule parts over two of the surface's atoms (the etchant: HF; the proton's relay: HF; the cation's halogens: F; the atoms to which its halves are drawn: a cation and O)", "what_changes": "the surface and its site", "here": "fluorinated α-Al₂O₃(1-102), with 8.2 terminal F and 8.2 bridging F per nm²; site 2, Al and O"}], "method": {"slab": "The slab was cut from the bulk crystal, with 3 layers of five planes, of which the lowest is held. Some of the top layer's O were each exchanged for two F, at places that were sought with the learned potential PET-MAD and ranked in r²SCAN+rVV10. Its back has the same ending, which is held too. For this record DFT relaxed all but the 60 held atoms of the slab's 170 (Al₆₀O₇₀F₄₀), in a periodic cell of 10.80 by 11.29 Å at 87° (1.22 nm²) that is 30 Å high. The cell's sides and the held atoms' places were set beforehand, with our DFT code, another plane-wave PAW code.", "dft": "Plane-wave PAW DFT in VASP 6.6.1, with a cutoff of 500 eV, the Γ point alone, Gaussian smearing of 0.01 eV and a dipole correction. Each gas is one molecule in a box, at the same cutoff. The PAW datasets are VASP's Al, F_GW_new, H_GW and O_GW_new, whose projectors are applied in real space on slabs. Structures were converged on r²SCAN+rVV10's own forces, to 0.03 eV/Å unless a doubt says otherwise, by our optimiser, in which a learned potential only chooses the next point. Each energy is then a single point from a fresh start, with its total moment held at a whole number. Where a closed shell on a slab had orbitals that polarise easily, or a narrow gap, a start with opposed moments was tried too, and a triplet if that won, if the gap was narrow or, in r²SCAN+rVV10, if one atom had filled and empty levels close together. A molecule with a small gap was tried at other total moments. Other methods began from r²SCAN+rVV10's moments, and on a slab kept an open shell's total. The lowest state is given, and that search can miss a lower one. The values in HSE06-D3(BJ), rev-vdW-DF2 and RPBE are such single points on r²SCAN+rVV10's structures, and not those methods' own minima or saddles. RPBE has no dispersion term, so can put a state that dispersion binds, as it does a large adsorbed molecule, far too high. Short launches in RPBE start each run, seed its spins, and print the charges of r²SCAN+rVV10's orbitals, which they then hold still. Their energies and forces, of which VASP can warn, aren't used. HSE06's exact exchange is on VASP's coarser grid (PRECFOCK = Fast), which by an estimate puts about 1% of such cases off by 0.02 to 0.05 eV, or over 10% of a small value.", "search": "Paths were searched with the potential PET-MAD (PET-MAD-S 1.6, learned from r²SCAN without spin), with D3(BJ) added. From 5 choices of reacting atoms it relaxed 179 poses with the bonds half made, tried to climb from 29 of them to saddles, and drove the bonds from 42 other starts, and found 3 paths, repeats included. One of the lowest paths was then tried in DFT. Each saddle has a negative curvature in DFT, and was followed down on both sides. A lower path, or another reaction altogether, may exist. Any barrier between the gas and the path's start wasn't searched for in DFT. Beside those counts, a second search from 40 new starts, with another learned potential, offered DFT no further path. The lowest product was also sought by a second search, from new starts.", "zero_point_terms": "They are harmonic, from the vibrations of 14 atoms at and around the reacting bonds, with all the others held. DFT's are from central differences of 0.03 Å, which soften the turning of an X–H, so that a free H₂'s or HF's reads up to about 200i cm⁻¹. "}, "known_errors": ["This sort of step hasn't been checked against measurements. Where 17 saddles from the same search were set against experiments, mostly for small molecules on silicon and metals, r²SCAN+rVV10's energy from the gas was off by 0.38 eV on average (70% of their mean size), and too low in 16. These checks, and any counts of repeated searches, are from calculations in our DFT code, another code. The quickest 26 of 28 steps that were searched afresh in both codes had the same sort of outcome, though in one a search found only a part of the path. Their r²SCAN+rVV10 barriers and other energies differed by a mean 0.018 eV (under 2%), and by at most 0.05 eV but for two reaction energies (0.13 and 0.28 eV), whose searches probably found different products. The other 2 weren't compared.", "In a random 44 steps with a whole barrier, a harder search from another seed moved that by a mean 0.04 eV (3%), and lowered no highest saddle by over 0.05 eV, but in two it found only a barrier 0.3 or 0.5 eV (5 or 48%) higher. Of eight with a partial or stray path, it lowered one by 1.05 eV (75% of those barriers' mean). Of 11 with no barrier, it gave a saddle in one. ", "Energies are electronic ones, extrapolated to no smearing, with no zero-point, thermal or entropy terms and no spin–orbit coupling. They hold for this slab and coverage, and the slab's size wasn't varied for this case."], "doubts": ["Some of these results are doubtful; see the notes after them."], "reacting_bonds": {"mechanism_searched": "The molecule's F goes to Al. Its H goes to O. The proton goes by way of a second HF, which takes it and gives up one of its own.", "site_and_mechanism": "over two bonded atoms", "bonds_to_form": ["Al121–F171", "F173–H172", "O135–H174"], "bonds_to_break": ["F171–H172", "F173–H174"], "bonds_free_to_break_or_stay": ["Al121–O135"]}, "outcome": "One saddle was found on the path. The reacting atom loses a halogen on the way, so the path doesn't end in the named product.", "values": [{"quantity": "barrier, for a later part of the step, on a path to another product", "definition": "The energy of the saddle less that of the adsorbed complex. The path itself starts 0.41 eV above the latter, and no barrier between those two was calculated.", "eV": {"r²SCAN+rVV10": 2.48, "HSE06-D3(BJ)": 2.61, "rev-vdW-DF2": 2.37, "RPBE": 2.15}, "agreement": "The slab's 3 methods with dispersion span 0.24 eV, or 10% of r²SCAN+rVV10's value.", "zero_point_term_to_add_eV": {"r²SCAN+rVV10": 0.09}}, {"quantity": "saddle's energy from the gas, for a later part of the step, on a path to another product", "definition": "The energy of the saddle less that of the reactants apart. It's negative where the saddle lies below the gas's level.", "eV": {"r²SCAN+rVV10": 0.17, "HSE06-D3(BJ)": 0.58, "rev-vdW-DF2": 0.37, "RPBE": 0.9}, "agreement": "The slab's 3 methods with dispersion agree on the sign, and span 0.41 eV, or 241% of r²SCAN+rVV10's value. RPBE, without dispersion, has the same sign as r²SCAN+rVV10.", "zero_point_term_to_add_eV": {"r²SCAN+rVV10": 0.22}}, {"quantity": "reverse barrier, for a part of the step, with further reactions", "definition": "The energy of the saddle less that of the path's end. It isn't that of the equation as written, since other bonds have changed too (in the path's end, Al145–F173 and F161–H172 formed, and Al121–F155 and H172–F173 parted).", "eV": {"r²SCAN+rVV10": 2.43, "HSE06-D3(BJ)": 2.4, "rev-vdW-DF2": 2.27, "RPBE": 2.16}, "agreement": "The slab's 3 methods with dispersion span 0.16 eV, or 7% of r²SCAN+rVV10's value.", "zero_point_term_to_add_eV": {"r²SCAN+rVV10": 0.05}}, {"quantity": "adsorption energy", "definition": "The energy of the adsorbed complex less that of the reactants apart. It's negative where the gas binds, before it reacts. Only places near the reacting sites were searched.", "eV": {"r²SCAN+rVV10": -2.31, "HSE06-D3(BJ)": -2.04, "rev-vdW-DF2": -1.99, "RPBE": -1.26}, "agreement": "The slab's 3 methods with dispersion agree on the sign, and span 0.32 eV, or 14% of r²SCAN+rVV10's value. RPBE, without dispersion, has the same sign as r²SCAN+rVV10.", "zero_point_term_to_add_eV": {"r²SCAN+rVV10": 0.12}}, {"quantity": "reaction energy, with further reactions", "definition": "The energy of the products apart less that of the reactants apart. It's negative where the step releases energy. The surface after was relaxed from this path's end, and may not be in its lowest form. It isn't that of the equation as written, since other bonds have changed too (in the surface after the step, Al121–F155 parted).", "eV": {"r²SCAN+rVV10": -1.15, "HSE06-D3(BJ)": -0.93, "rev-vdW-DF2": -0.98, "RPBE": -1.02}, "agreement": "The slab's 3 methods with dispersion agree on the sign, and span 0.22 eV, or 19% of r²SCAN+rVV10's value. RPBE, without dispersion, has the same sign as r²SCAN+rVV10.", "zero_point_term_to_add_eV": {"r²SCAN+rVV10": 0.13}}, {"quantity": "reaction energy before anything leaves, with further reactions", "definition": "The energy of the path's end less that of the reactants apart. It isn't that of the equation as written, since other bonds have changed too (in the path's end, Al145–F173 and F161–H172 formed, and Al121–F155 and H172–F173 parted).", "eV": {"r²SCAN+rVV10": -2.26, "HSE06-D3(BJ)": -1.82, "rev-vdW-DF2": -1.9, "RPBE": -1.27}, "agreement": "The slab's 3 methods with dispersion agree on the sign, and span 0.44 eV, or 19% of r²SCAN+rVV10's value. RPBE, without dispersion, has the same sign as r²SCAN+rVV10.", "zero_point_term_to_add_eV": {"r²SCAN+rVV10": 0.17}}, {"quantity": "desorption energy of what leaves, with further reactions", "definition": "The energy of the products apart less that of the path's end. It includes the surface's relaxation afterwards, and no barrier to it was searched for. It isn't that of the equation as written, since other bonds have changed too (in the surface after the step, Al121–F155 parted; in the path's end, Al145–F173 and F161–H172 formed, and Al121–F155 and H172–F173 parted).", "eV": {"r²SCAN+rVV10": 1.11, "HSE06-D3(BJ)": 0.89, "rev-vdW-DF2": 0.92, "RPBE": 0.25}, "agreement": "The slab's 3 methods with dispersion agree on the sign, and span 0.22 eV, or 20% of r²SCAN+rVV10's value. RPBE, without dispersion, has the same sign as r²SCAN+rVV10.", "zero_point_term_to_add_eV": {"r²SCAN+rVV10": -0.04}}], "notes": ["A separate search over sites and conformers found no product of this equation alone that lies more than 0.05 eV below this path's.", "No rate is given, since the barrier or the vibrations that were calculated don't support one."], "states": {"about": "All of these are r²SCAN+rVV10's, unless a key names another method. An atom's number is its place in the cell, and a bonded neighbour is any atom within about 1.3 times the sum of the covalent radii, which at a saddle can be a mere contact. Energies count from the surface before the step, with any arriving gas far away. An imaginary wavenumber is from DFT's curvature along a direction that the optimiser's model gave, so its size is roughly a lower limit. Stiff vibrations are the harmonic ones above 1300 cm⁻¹, of the atoms around the reacting bonds alone. A slab's gap and edges are those of the whole thin slab at its k-points, surface states and underside included, so they aren't the material's own. Where a molecule has no bound empty level, its LUMO is a state of its box. The dipole is the whole cell's, and is positive where its positive end is on top. Bader's charges are from VASP's smooth valence density, in basins that critic2 found, and in tests lay up to 0.23 e from those of our DFT code (about 6% of Si's, and 10% of H's). ", "in_order": [{"state": "the surface before the step", "is": "a minimum", "lengths_Å": {"Al121–O135": 1.88}, "bonded_neighbours_Å": {"Al121": "O101 1.83, O114 1.85, O135 1.88, O120 1.94, O131 2.00, F155 1.93", "O135": "Al141 1.87, Al121 1.88, Al145 1.91, Al122 2.00"}, "bader_charges_e": {"Al121": 2.52, "O135": -1.67}, "gap_eV": {"r²SCAN+rVV10": 6.23, "HSE06-D3(BJ)": 7.52}, "band_edges_from_the_vacuum_eV": {"r²SCAN+rVV10": {"highest_filled": -11.29, "lowest_empty": -5.05}, "HSE06-D3(BJ)": {"highest_filled": -12.47, "lowest_empty": -4.95}}, "dipole_e_Å": -0.01}, {"state": "the first arriving gas", "is": "a molecule of HF", "lengths_Å": {"F171–H172": 0.92}, "stiff_vibrations_per_cm": [4055], "bonded_neighbours_Å": {"F171": "H172 0.92", "H172": "F171 0.92"}, "bader_charges_e": {"F171": -0.77, "H172": 0.77}, "homo_lumo_gap_eV": {"r²SCAN+rVV10": 9.72, "HSE06-D3(BJ)": 10.73}}, {"state": "the second arriving gas", "is": "a molecule of HF", "lengths_Å": {"F173–H174": 0.92}, "stiff_vibrations_per_cm": [4055], "bonded_neighbours_Å": {"F173": "H174 0.92", "H174": "F173 0.92"}, "bader_charges_e": {"F173": -0.77, "H174": 0.77}, "homo_lumo_gap_eV": {"r²SCAN+rVV10": 9.72, "HSE06-D3(BJ)": 10.73}}, {"state": "the adsorbed complex", "is": "a minimum off the path, the lowest that was found with the gas whole, which may lie at another site", "energy_eV": -2.31, "lengths_Å": {"F173–H172": 1.16, "F171–H172": 1.14, "F173–H174": 1.01, "F171–Al141": 1.75, "H174–F167": 1.37}, "stiff_vibrations_per_cm": [1378, 1505, 2649], "bonded_neighbours_Å": {"Al141": "F161 1.63, F171 1.75, F165 1.84, F151 1.94, O135 1.92", "F167": "Al146 1.69", "F171": "H172 1.14, Al141 1.75", "H172": "F171 1.14, F173 1.16", "F173": "H174 1.01, H172 1.16", "H174": "F173 1.01"}, "bader_charges_e": {"Al141": 2.54, "F167": -0.82, "F171": -0.8, "H172": 0.77, "F173": -0.76, "H174": 0.8, "sum over the atoms from the gas": 0.01}, "gap_eV": {"r²SCAN+rVV10": 6.15, "HSE06-D3(BJ)": 7.44}, "dipole_e_Å": 0.98, "other_bonds_since_the_reactants": "Al141–F165 and Al141–F171 formed, and O119–Al141, O134–Al141 and Al141–F154 parted"}, {"state": "the path's start", "is": "a minimum", "energy_eV": -1.91, "lengths_Å": {"Al121–F171": 3.58, "F173–H172": 4.72, "O135–H174": 1.01, "F171–H172": 0.96, "F173–H174": 5.37, "Al121–O135": 1.91}, "other_bonds_since_the_reactants": "Al144–F164, Al145–F167, Al145–F170 and Al145–F173 formed, and O114–Al144, O117–Al145, Al121–F155, O131–Al145, O133–Al144, O135–Al145, Al144–F151, Al145–F158 and 1 more parted"}, {"state": "the saddle", "is": "a saddle", "energy_eV": 0.17, "lengths_Å": {"Al121–F171": 2.72, "F173–H172": 1.54, "O135–H174": 0.99, "F171–H172": 0.97, "F173–H174": 1.85, "Al121–O135": 1.95}, "angles_deg": {"H172–F171–Al121": 111, "O135–Al121–F171": 62, "F171–H172–F173": 151, "H174–F173–H172": 69, "F173–H174–O135": 165, "Al121–O135–H174": 102}, "stiff_vibrations_per_cm": [3093, 3376], "bonded_neighbours_Å": {"Al121": "O114 1.81, O101 1.83, O120 1.88, O131 1.89, O135 1.95", "O135": "H174 0.99, Al141 1.91, Al121 1.95, Al122 2.01", "F171": "H172 0.97", "H172": "F171 0.97", "F173": "Al145 1.73", "H174": "O135 0.99"}, "bader_charges_e": {"Al121": 2.51, "O135": -1.54, "F171": -0.83, "H172": 0.8, "F173": -0.83, "H174": 0.7}, "gap_eV": {"r²SCAN+rVV10": 5.47, "HSE06-D3(BJ)": 6.82}, "dipole_e_Å": 1.28, "other_bonds_since_the_reactants": "Al144–F164, Al145–F163, Al145–F167 and Al145–F173 formed, and O114–Al144, O117–Al145, O120–Al143, Al121–F155, O131–Al145, O133–Al144, O135–Al145, Al144–F151 and 1 more parted"}, {"state": "the path's end", "is": "a minimum", "energy_eV": -2.26, "lengths_Å": {"Al121–F171": 1.84, "F173–H172": 1.2, "O135–H174": 0.98, "F171–H172": 3.56, "F173–H174": 1.98, "Al121–O135": 1.98}, "stiff_vibrations_per_cm": [1452, 3506], "bonded_neighbours_Å": {"Al121": "O120 1.82, O114 1.84, O101 1.96, O135 1.98, O131 2.00, F171 1.84", "O135": "H174 0.98, Al141 1.87, Al121 1.98, Al122 2.10", "F171": "Al144 1.78, Al121 1.84", "H172": "F161 1.11, F173 1.20", "F173": "H172 1.20, Al145 1.84", "H174": "O135 0.98"}, "bader_charges_e": {"Al121": 2.53, "O135": -1.51, "F171": -0.88, "H172": 0.77, "F173": -0.82, "H174": 0.66}, "gap_eV": {"r²SCAN+rVV10": 5.95, "HSE06-D3(BJ)": 7.21}, "dipole_e_Å": 1.51, "other_bonds_since_the_reactants": "Al143–F157, Al143–F170, Al144–F152, Al144–F164, Al144–F171, Al145–F163, Al145–F167, Al145–F173 and 1 more formed, and O114–Al144, O117–Al145, O120–Al143, Al121–F155, O131–Al145, O133–Al144, O135–Al145, Al143–F152 and 2 more parted"}, {"state": "the surface after the step", "is": "a minimum", "lengths_Å": {"Al121–F171": 1.84, "O135–H174": 0.98, "Al121–O135": 1.98}, "stiff_vibrations_per_cm": [3624], "bonded_neighbours_Å": {"Al121": "O120 1.83, O114 1.84, O135 1.98, O101 1.98, O131 2.03, F171 1.84", "O135": "H174 0.98, Al141 1.89, Al121 1.98, Al122 2.07", "F171": "Al144 1.77, Al121 1.84", "H174": "O135 0.98"}, "bader_charges_e": {"Al121": 2.53, "O135": -1.5, "F171": -0.87, "H174": 0.67}, "gap_eV": {"r²SCAN+rVV10": 5.83, "HSE06-D3(BJ)": 7.09}, "band_edges_from_the_vacuum_eV": {"r²SCAN+rVV10": {"highest_filled": -8.97, "lowest_empty": -3.14}, "HSE06-D3(BJ)": {"highest_filled": -10.09, "lowest_empty": -3.0}}, "dipole_e_Å": 1.56, "other_bonds_since_the_reactants": "Al143–F157, Al143–F170, Al144–F152, Al144–F164, Al144–F171, Al145–F163, Al145–F167 and Al145–F169 formed, and O114–Al144, O117–Al145, O120–Al143, Al121–F155, O131–Al145, O133–Al144, O135–Al145, O140–Al143 and 4 more parted"}, {"state": "the leaving gas", "is": "a molecule of HF", "lengths_Å": {"F173–H172": 0.92}, "stiff_vibrations_per_cm": [4054], "bonded_neighbours_Å": {"H172": "F173 0.92", "F173": "H172 0.92"}, "bader_charges_e": {"H172": 0.79, "F173": -0.79}, "homo_lumo_gap_eV": {"r²SCAN+rVV10": 9.72, "HSE06-D3(BJ)": 10.73}}]}, "structures": {"about": "Positions in Å of the reacting groups and the atoms that hold them, with the vacuum along +z. The minima and saddles are r²SCAN+rVV10's. The slab is periodic in its plane, so two bonded atoms may be printed a cell apart.", "the path's start": "O101 1.10 5.48 12.95; O114 -1.35 5.79 14.26; O120 0.54 7.69 14.29; Al121 0.42 5.78 14.62; Al122 1.38 2.41 14.71; O131 2.06 6.18 15.41; O135 0.49 4.09 15.52; Al141 -0.97 3.12 16.22; Al144 -1.66 7.60 17.06; Al145 5.32 7.37 18.91; F155 -0.12 6.84 16.68; F161 -0.41 3.02 17.80; F171 1.47 4.60 17.83; H172 0.82 3.98 18.16; F173 4.18 6.80 19.92; H174 1.08 4.32 16.31", "the saddle": "O101 1.11 5.48 12.96; O114 -1.36 5.77 14.29; O120 0.48 7.65 14.21; Al121 0.42 5.81 14.62; Al122 1.37 2.40 14.67; O131 1.99 6.29 15.55; O135 0.52 4.05 15.43; Al141 -0.97 3.14 16.21; Al144 -1.44 7.90 17.39; Al145 3.49 5.24 18.19; F155 0.28 7.74 17.81; F161 -0.40 2.96 17.75; F171 -0.21 5.57 17.25; H172 0.52 5.16 17.74; F173 1.94 4.57 17.81; H174 1.16 4.20 16.17", "the path's end": "O101 1.11 5.50 13.01; O114 -1.36 5.78 14.22; O120 0.53 7.70 14.18; Al121 0.39 5.98 14.77; Al122 1.37 2.39 14.66; O131 2.16 6.25 15.65; O135 0.52 4.13 15.48; Al141 -0.93 3.17 16.15; Al144 -0.93 7.97 17.22; Al145 3.66 4.60 18.19; F155 1.05 7.86 17.94; F161 -0.18 3.14 17.78; F171 -0.28 6.54 16.39; H172 0.83 3.56 17.98; F173 1.89 4.13 17.99; H174 1.22 4.33 16.13"}, "notes_on_the_results": {"doubts": ["The path's start lies 0.41 eV above the adsorbed complex. No path up to it was converged, so a higher saddle may lie there.", "At the path's start F173–H174 parted already. No saddle was located for that, and one may lie higher.", "By the path's end, Al145–F173 and F161–H172 formed, and Al121–F155 and H172–F173 parted too. The equation doesn't show that, and the energies include it.", "One of the potential's lowest adsorbed complexes reacted as DFT relaxed it, by this step or another, so there may be a way with no barrier.", "By the path's start Al144, Al145 and F165 have already moved by over 1 Å, with Al144–F164, Al145–F167 and Al145–F170 formed, and O114–Al144, O117–Al145, O131–Al145, O133–Al144, O135–Al145, Al144–F151, Al145–F158 and Al145–F159 parted. No saddle was located for that, and one may lie higher.", "In the adsorbed complex, from which the barrier counts, the gas is bonded to Al141 and not to the reacting site. It binds there by 2.31 eV in r²SCAN+rVV10, so much of that value may be its release, and not the reaction's own barrier."]}, "run_times": ["search for the step's paths with the learned potential PET-MAD and D3(BJ) (174 atoms): 20,522 s on 16 vCPUs (AMD EPYC).", "starts for a second search with the learned potential PET-MAD and D3(BJ) (174 atoms): 1,240 s on 8 vCPUs (AMD EPYC).", "searches for saddles and their ends with a learned potential, and not DFT (174 atoms): 543 s on one shared H100.", "r²SCAN+rVV10 relaxation in VASP, with the learned potential PET-MAD choosing the steps, 8 runs (170 to 174 atoms): 416 to 2,204 s each on 32 vCPUs (AMD EPYC, Intel Xeon).", "r²SCAN+rVV10 single point in VASP, after a rough start in RPBE, 11 runs (170 to 174 atoms): 261 to 582 s each on 32 vCPUs (AMD EPYC, Intel Xeon).", "r²SCAN+rVV10 relaxation of a molecule in VASP, with the learned potential PET-MAD choosing the steps, 2 runs (2 atoms): 76 to 112 s each on 8 vCPUs (AMD EPYC, Intel Xeon).", "r²SCAN+rVV10 single point of a molecule in VASP, after a rough start in RPBE, 2 runs (2 atoms): 92 to 94 s each on 8 vCPUs (AMD EPYC, Intel Xeon).", "r²SCAN+rVV10 search for saddles and their ends in VASP, with the learned potential PET-MAD choosing the steps (174 atoms): 7,476 s on 32 vCPUs (AMD EPYC).", "search for the lowest product with the learned potential PET-MAD and D3(BJ), 2 runs (172 to 174 atoms): 557 to 888 s each on 16 vCPUs (AMD EPYC).", "first guesses at the step's saddles with the learned potential PET-MAD and D3(BJ) (172 atoms): 680 s on 16 vCPUs (AMD EPYC).", "relaxations with a learned potential, and not DFT (172 atoms): 73 s on one shared H100.", "checks of the proposed structures with the learned potential PET-MAD and D3(BJ) (172 atoms): 28 s on 8 vCPUs (AMD EPYC).", "rev-vdW-DF2 single point of a molecule in VASP, after a rough start in RPBE, 2 runs (2 atoms): 33 to 34 s each on 8 vCPUs (AMD EPYC, Intel Xeon).", "RPBE single point of a molecule in VASP, after a rough start in RPBE, 2 runs (2 atoms): 20 to 21 s each on 8 vCPUs (AMD EPYC).", "HSE06-D3(BJ) single point of a molecule in VASP, after a rough start in RPBE, 2 runs (2 atoms): 25 to 30 s each on 8 vCPUs (AMD EPYC).", "rev-vdW-DF2 single point in VASP, after a rough start in RPBE, 5 runs (170 to 174 atoms): 285 to 446 s each on 16 vCPUs (AMD EPYC, Intel Xeon).", "RPBE single point in VASP, after a rough start in RPBE, 5 runs (170 to 174 atoms): 323 to 379 s each on 16 vCPUs (AMD EPYC, Intel Xeon).", "HSE06-D3(BJ) single point in VASP, after a rough start in RPBE, 5 runs (170 to 174 atoms): 594 to 1,241 s each on 32 vCPUs (AMD EPYC, Intel Xeon).", "r²SCAN+rVV10 force constants by finite differences in VASP, 5 runs (170 to 174 atoms): 6,240 to 14,627 s each on 32 vCPUs (AMD EPYC).", "r²SCAN+rVV10 force constants by finite differences in VASP, 2 runs (2 atoms): 263 to 332 s each on 8 vCPUs (AMD EPYC)."]}